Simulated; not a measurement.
{"formula": "Ag2Au3Zn3", "space_group": "Immm", "property": "Mössbauer parameters", "of": {"nucleus": "197Au"}, "method": {"name": "r²SCAN", "program": "dft", "known_error": "Those of linear gold(I) were 11 to 38% too small, and those of square-planar gold(III) up to 1.9 mm/s off, most of all where the measured one is near zero."}, "notes": ["Spin–orbit coupling is left out, which can move the gradients at and beside Au. In our tests it moved some heavy elements' by next to nothing, and Bi's in Bi₂Se₃ by over half."], "caution": "The crystal's structure or ground state is in some doubt; see the notes after the results.", "structure": {"cell": {"a": 3.629, "b": 4.183, "c": 16.906}, "sites": [["Ag", "4i", 0, 0, 0.2461], ["Au", "2a", 0, 0, 0], ["Au", "4j", 0.5, 0, 0.3793], ["Zn", "2c", 0.5, 0.5, 0], ["Zn", "4j", 0.5, 0, 0.1246]], "relaxed_in": "r²SCAN", "starting_structure": "a calculated one from the Alexandria database"}, "values": {"sites": {"Au1": {"isomer_shift_mm_per_s": null, "quadrupole_splitting_mm_per_s": 1.17, "Vzz_1e21_V_per_m2": 11.1, "asymmetry": 0.03, "Vzz_axis": "along a"}, "Au2": {"isomer_shift_mm_per_s": null, "quadrupole_splitting_mm_per_s": 0.98, "Vzz_1e21_V_per_m2": 8.83, "asymmetry": 0.55, "Vzz_axis": "along a"}}}, "ground_state": {"method": "r²SCAN", "program": "dft", "energy_above_hull_meV_per_atom": 29, "magnetic_order": "none"}, "notes_on_the_results": {"notes": ["The parameters are for atoms at rest. Velocities are for the γ ray of 77.3 keV. The splitting has the sign of eQVzz, for the ground level's tabulated quadrupole moment Q of +547 mb (Stone, IAEA, INDC(NDS)-0833, 2021). A site's number counts its element's sites in the structure's order.", "At Au1 the isomer shift comes out as +1.86 mm/s.", "At Au2 the isomer shift comes out as +1.85 mm/s.", "By Löwdin's projections in the DFT code, Au1's d orbitals hold 9.78 electrons, and dxy + dx²−y² − (dxz + dyz)/2 − dz² is −0.01, with z along the axis of Vzz; Au2's d orbitals hold 9.79 electrons, and dxy + dx²−y² − (dxz + dyz)/2 − dz² is 0.00, with z along the axis of Vzz. These counts move charge from anions to cations, so they compare only between sites with like neighbours, and to about 0.03 electron. A positive imbalance makes Vzz more positive, but uneven p orbitals, which aren't counted, often outweigh it.", "The isomer shift is against a source in Pt, from the density at the nucleus by a straight line that is fitted to the measured shifts of 12 sites. It misses those by nearly a fifth of their range, so the shift isn't given as a value.", "The remaining notes are on the crystal's structure and ground state.", "The crystal's relaxation moved far from the starting structure."]}, "run_times": {"this_property": ["r²SCAN single point with electric field gradients (8 atoms, 3,125 k-points): 92 s on 4 vCPUs (Intel Xeon).", "r²SCAN single point with electric field gradients on a coarser k-mesh as a check (8 atoms, 1,620 k-points): 53 s on 4 vCPUs (Intel Xeon).", "r²SCAN single point (8 atoms, 675 k-points): 39 s on 4 vCPUs (AMD EPYC).", "Together these used 12 vCPU-minutes."]}}